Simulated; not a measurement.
{"formula": "MgTe2O5", "space_group": "Pbcn", "property": "formation and cohesive energy", "units": {"formation energy": "eV per atom", "cohesive energy": "eV per atom"}, "notes": ["The measured volume is a single paper's, mostly at room temperature, and other papers' can differ from it by 1 or 2%.", "These energies are for 0 K, without zero-point motion, and without spin–orbit coupling unless their method names it.", "The starting structure is a measured one from the Crystallography Open Database, with 32 atoms in the primitive cell.", "A method without structure_from relaxed the crystal itself. Its time sums all of its runs on this crystal, with any search of magnetic orders. A method with structure_from starts from that ground state, whose runs its time leaves out, and so does one with relaxed_again_from, which then relaxes the crystal by its own method. Runs on elements and free atoms, which many crystals share, are mostly left out too. Machines differ, so like runs' times can differ severalfold. K-points are counted before symmetry."], "calculated": {"the local density approximation": [{"method": "LDA", "program": "dft", "notes": ["Its PAW files were made for PBE, and in tests two programs' LDA formation energies typically differed by 0.01 eV per atom, and by 0.02 in oxides."], "values": {"formation energy": -1.768}, "volume_above_measured_percent": -4.3, "vCPU_hours": 0.21, "longest_run": "LDA single point (32 atoms, 24 k-points, spin-polarised): 23 s on 4 vCPUs (AMD EPYC)"}], "GGAs": [{"method": "BLYP", "program": "dft", "values": {"formation energy": -1.506}, "volume_above_measured_percent": 9.9, "vCPU_hours": 0.16, "longest_run": "BLYP single point (32 atoms, 24 k-points, spin-polarised): 28 s on 4 vCPUs (AMD EPYC)"}, {"method": "PBE", "program": "dft", "values": {"formation energy": -1.473}, "volume_above_measured_percent": 5.4, "vCPU_hours": 0.19, "longest_run": "PBE single point (32 atoms, 24 k-points, spin-polarised): 27 s on 4 vCPUs (AMD EPYC)"}, {"method": "PBEsol", "program": "dft", "values": {"formation energy": -1.539}, "volume_above_measured_percent": 0.1, "vCPU_hours": 0.18, "longest_run": "PBEsol single point (32 atoms, 24 k-points, spin-polarised): 26 s on 4 vCPUs (AMD EPYC)"}, {"method": "revPBE", "program": "dft", "values": {"formation energy": -1.342}, "volume_above_measured_percent": 9.6, "vCPU_hours": 0.16, "longest_run": "revPBE single point (32 atoms, 24 k-points, spin-polarised): 28 s on 4 vCPUs (AMD EPYC)"}, {"method": "RPBE", "program": "dft", "values": {"formation energy": -1.331}, "volume_above_measured_percent": 10.9, "vCPU_hours": 0.21, "longest_run": "RPBE single point (32 atoms, 24 k-points, spin-polarised): 26 s on 4 vCPUs (AMD EPYC)"}], "GGAs with dispersion forces": [{"method": "PBE+D3", "program": "dft", "values": {"formation energy": -1.533}, "volume_above_measured_percent": 1.1, "vCPU_hours": 0.16, "longest_run": "PBE+D3 single point (32 atoms, 24 k-points, spin-polarised): 26 s on 4 vCPUs (AMD EPYC)"}, {"method": "revPBE+D3", "program": "dft", "values": {"formation energy": -1.459}, "volume_above_measured_percent": 0.7, "vCPU_hours": 0.22, "longest_run": "revPBE+D3 single point (32 atoms, 24 k-points, spin-polarised): 29 s on 4 vCPUs (AMD EPYC)"}], "meta-GGAs": [{"method": "r²SCAN", "program": "dft", "values": {"formation energy": -1.603, "cohesive energy": 4.16}, "volume_above_measured_percent": 1.1, "vCPU_hours": 0.27, "longest_run": "r²SCAN single point (32 atoms, 24 k-points, spin-polarised): 31 s on 4 vCPUs (AMD EPYC)"}, {"method": "r²SCAN+D3", "program": "dft", "values": {"formation energy": -1.638}, "volume_above_measured_percent": -0.6, "vCPU_hours": 0.3, "longest_run": "r²SCAN+D3 relaxation (32 atoms, 24 k-points, 8 steps): 34 s on 16 vCPUs (Intel Xeon)"}, {"method": "r²SCAN+D4", "program": "dft", "values": {"formation energy": -1.651}, "volume_above_measured_percent": -0.4, "vCPU_hours": 0.19, "longest_run": "r²SCAN+D4 single point (32 atoms, 24 k-points, spin-polarised): 32 s on 4 vCPUs (AMD EPYC)"}, {"method": "r²SCAN+rVV10", "program": "dft", "values": {"formation energy": -1.655, "cohesive energy": 4.29}, "volume_above_measured_percent": -0.7, "vCPU_hours": 0.24, "longest_run": "r²SCAN+rVV10 relaxation (32 atoms, 24 k-points, 8 steps): 12 s on 16 vCPUs (AMD EPYC)"}, {"method": "r²SCAN+rVV10, corrected for spin–orbit coupling", "program": "dft", "structure_from": "r²SCAN+rVV10", "spin_orbit_shift_from": {"formation energy": "r²SCAN+rVV10+SOC"}, "values": {"formation energy": -1.641}, "vCPU_hours": 0.076, "longest_run": "r²SCAN+rVV10+SOC single point with band energies (32 atoms, 18 k-points, bands at 11 k-points): 17 s on 16 vCPUs (AMD EPYC)"}, {"method": "r²SCAN, corrected for spin–orbit coupling", "program": "dft", "structure_from": "r²SCAN", "spin_orbit_shift_from": {"formation energy": "r²SCAN+SOC"}, "values": {"formation energy": -1.589}, "vCPU_hours": 0.08, "longest_run": "r²SCAN+SOC single point with band energies (32 atoms, 18 k-points, bands at 12 k-points): 18 s on 16 vCPUs (AMD EPYC)"}], "hybrid functionals": [{"method": "B3LYP", "program": "dft", "values": {"formation energy": -1.541}, "volume_above_measured_percent": 5.3, "vCPU_hours": 2.1, "longest_run": "B3LYP relaxation (32 atoms, 18 k-points, 8 steps): 5.6 min on 16 vCPUs (Intel Xeon)"}, {"method": "HSE06", "program": "dft", "values": {"formation energy": -1.471}, "volume_above_measured_percent": 1.4, "vCPU_hours": 0.93, "longest_run": "HSE06 relaxation (32 atoms, 18 k-points, 6 steps): 75 s on 16 vCPUs (AMD EPYC)"}, {"method": "HSE06+D3", "program": "dft", "values": {"formation energy": -1.53}, "volume_above_measured_percent": -2.8, "vCPU_hours": 0.84, "longest_run": "HSE06+D3 relaxation (32 atoms, 18 k-points, 7 steps): 74 s on 16 vCPUs (AMD EPYC)"}, {"method": "HSEsol", "program": "dft", "values": {"formation energy": -1.54}, "volume_above_measured_percent": -2.0, "vCPU_hours": 4.8, "longest_run": "HSEsol relaxation (32 atoms, 18 k-points, 8 steps): 15 min on 16 vCPUs (Intel Xeon)"}, {"method": "PBE0", "program": "dft", "values": {"formation energy": -1.481}, "volume_above_measured_percent": 1.3, "vCPU_hours": 0.96, "longest_run": "PBE0 relaxation (32 atoms, 18 k-points, 6 steps): 1.7 min on 16 vCPUs (AMD EPYC)"}, {"method": "r²SCAN0", "program": "dft", "values": {"formation energy": -1.563}, "volume_above_measured_percent": -0.8, "vCPU_hours": 1.2, "longest_run": "r²SCAN0 relaxation (32 atoms, 18 k-points, 8 steps): 2.6 min on 16 vCPUs (Intel Xeon)"}, {"method": "r²SCANh", "program": "dft", "values": {"formation energy": -1.587}, "volume_above_measured_percent": 0.3, "vCPU_hours": 0.84, "longest_run": "r²SCANh relaxation (32 atoms, 18 k-points, 7 steps): 81 s on 16 vCPUs (AMD EPYC)"}, {"method": "HSE06, corrected for spin–orbit coupling", "program": "dft", "structure_from": "HSE06", "spin_orbit_shift_from": {"formation energy": "r²SCAN+SOC"}, "values": {"formation energy": -1.457}, "vCPU_hours": 0.56, "longest_run": "HSE06+SOC single point (32 atoms, 8 k-points): 54 s on 32 vCPUs (AMD EPYC)"}]}}